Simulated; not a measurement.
{"formula": "V4SiSb2", "space_group": "I4/mcm", "property": "surface energy and work function", "of": {"face": "(1 0 1)", "termination": "V, with Sb at 0.29 Å beneath it as cut"}, "method": {"name": "r²SCAN on a slab", "program": "dft", "known_error": "In our r²SCAN tests on four faces of Fe and Ni, work functions were 0.25 to 1.0 eV too low, and Fe's mean surface energy matched measurement; other magnets' are untested."}, "notes": ["Those differ slightly, which adds to the error of any difference between the runs, and can by itself fail a check.", "The slab was started in the crystal's magnetic order, and no other was tried at the face.", "The surface stress is rough: in our test on one face of a metal, it went from 0.8 to 1.9 N/m with the mesh and the thickness.", "The moments are sizes, for each element's outermost atoms, however deep those lie. Each is within a sphere whose radius is about 0.4 of its atom's shortest bond, so a change in that bond at the face changes the value by that alone.", "The cut breaks 18.0 V–Sb (2.71 to 2.86 Å), 18.0 V–V (2.85 to 3.14 Å), 7.2 V–Si (2.51 Å) and 1.8 Si–Si (2.36 Å) bonds per nm², for the two new faces together.", "The slab is bare and stoichiometric. A learned potential (PET-OMat) chose its cut and starting positions, from which r²SCAN relaxed it. A reconstruction may have been missed, and no other thickness was tried.", "The values leave out spin–orbit coupling.", "The remaining notes are on the crystal's structure and ground state.", "r²SCAN can give a metal moments that are too large, or that the real one lacks, and can choose the wrong order."], "values": {"surface_energy_J_per_m2": 1.47, "work_function_eV": 4.22, "tensile_surface_stress_averaged_over_directions_N_per_m": 0.2, "outer_atoms_move_out_from_slab_middle_A": {"V": -0.32}, "moment_within_spheres_of_topmost_atoms_μB": {"V": 2.07}, "their_moment_within_spheres_in_the_crystal_μB": {"V": 1.49}}, "structure": {"cell": {"a": 10.024, "c": 4.718}, "sites": [["V", "16k", 0.0801, 0.2062, 0], ["Si", "4a", 0, 0, 0.25], ["Sb", "8h", 0.1483, 0.6483, 0]], "relaxed_in": "r²SCAN", "starting_structure": "a calculated one from the Materials Project", "slab": {"atoms": 42, "thickness_A": 12.8, "surface_cell": {"a": 7.47, "b": 7.47, "gamma": 84.3}}}, "ground_state": {"method": "r²SCAN", "program": "dft", "energy_above_hull_meV_per_atom": 8, "magnetic_order": "antiferromagnetic"}, "run_times": {"this_property": ["The learned potential PET-OMat, first guess at the structure, which DFT may not use (14 atoms): 8 s on 4 vCPUs (Intel Xeon).", "The learned potential PET-OMat, screening and relaxations of candidate slabs, 3 runs (at most 96 atoms): from 48 s (1 face) to 3.0 min (11 faces) on 16 vCPUs, summing to 5.6 min.", "r²SCAN relaxation in a fixed cell, 3 runs (spin-polarised, cell with vacuum): from 1.8 min (42 atoms, 25 k-points, 5 steps) to 5.2 min (42 atoms, 32 k-points, 6 steps) on 16 vCPUs (AMD EPYC), summing to 10 min.", "r²SCAN single point, 7 runs (spin-polarised): from 2.2 min (14 atoms, 936 k-points) to 5.2 min (42 atoms, 72 k-points, cell with vacuum) on 16 vCPUs (AMD EPYC), summing to 23 min.", "r²SCAN relaxation in a fixed cell (42 atoms, 32 k-points, spin-polarised, cell with vacuum, 6 steps): 22 min on 16 vCPUs (AMD EPYC).", "Together these used 16 vCPU-hours.", "These runs were for 4 cuts of its faces together."]}}